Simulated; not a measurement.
{"formula": "BaPd4B", "space_group": "P6/mmm", "property": "optical response and colour of a metal", "method": {"name": "r²SCAN", "program": "dft", "known_error": "In our tests on 21 metals, its reflectance near 633 nm missed the measured one by 4 percentage points in the median, but by 19 to 28 in copper, TiN and AuAl₂, and in an earlier test by 38 in VN."}, "notes": ["The spectrum is that of independent particles, without local fields or spin–orbit coupling. The free electrons' damping isn't calculated, but taken as 0.1 eV. The transitions between bands are smeared by 0.1 eV, and their lifetimes, which would smooth peaks and dips, are left out.", "A reflectance is a flat surface's at normal incidence, and the colour is that of its mirror reflection in daylight. They and ε are means over polarisations. The film is free-standing and has that mean ε, and the sunlight is AM1.5G. The sphere is far smaller than the wavelength, and a value for a range is a mean over photon energy. The dip is the lowest clear local minimum from 390 to 750 nm, and its place is only rough.", "The lowest plasmon is taken as the first energy at which ε₁ rises through zero with an ε₂ under 2, or under 5 if that zero is sharp. The strongest peak of energy loss can lie far higher. Over 8 eV ε₁ often grazes zero, so the plasmon can be many eV wide, and another zero could have counted. Its energy hasn't been tested against measurement."], "caution": "The crystal's structure or ground state is in some doubt; see the notes after the results.", "structure": {"cell": {"a": 5.645, "c": 7.528}, "sites": [["Ba", "1a", 0, 0, 0], ["Ba", "1b", 0, 0, 0.5], ["Pd", "2c", "1/3", "2/3", 0], ["Pd", "6i", 0.5, 0, 0.3058], ["B", "2d", "1/3", "2/3", 0.5]], "relaxed_in": "r²SCAN", "starting_structure": "a calculated one from the Open Quantum Materials Database"}, "values": {"unscreened_plasma_energy_of_free_electrons_eV": 3.26, "least_unscreened_plasma_energy_over_polarisations_eV": 3.14, "polarisation_of_plasmon_and_onset": "along c", "lowest_plasmon_eV": 20.3, "interband_onset_eV": null, "reflectance_percent": {"450 nm": 48, "550 nm": 49, "633 nm": 45, "650 nm": 46}, "permittivity_at_633_nm": {"ε1": 3.0, "ε2": 14}, "dip_in_reflectance": {"wavelength_nm": 610, "reflectance_percent": 45}, "interband_ε2": {"0.5 eV": 74, "0.75 eV": 39, "1 eV": 20, "1.25 eV": 15, "1.5 eV": 21, "2 eV": 14, "3 eV": 12, "5 eV": 5.4}, "colour_CIELAB": {"L*": 75, "a*": -3, "b*": 0, "C*": 3}, "sunlight_absorbed_by_an_opaque_piece_percent": 47, "daylight_through_a_10_nm_film_percent": 28, "width_of_hyperbolic_range_eV": 0.0, "absorption_of_a_small_sphere_in_water_um2_per_um3": {"400 to 700 nm": 17, "700 to 1350 nm": 6.7}, "mean_interband_ε2_from_800_to_2500_nm": 29}, "ground_state": {"method": "r²SCAN", "program": "dft", "energy_above_hull_meV_per_atom": 12, "magnetic_order": "none"}, "notes_on_the_results": {"notes": ["The free electrons' plasma energy is 3.26 eV (3.1 across c and 3.5 along c). The plasmon is given for light polarised along c, where the crystal conducts best. That polarisation's ε₁ first rises through zero at 0.29 eV, but with an ε₂ of 147 that is too damped to count as a plasmon. The lowest zero that is sharp, or has little loss, is the plasmon at 20.30 eV.", "Up to 8 eV, the mean ε₂ of the transitions between bands has local peaks of 76 at 0.5 eV and 21 at 1.5 eV. For light polarised along c, the ε₂ of the transitions between bands is already over 1 at 0.3 eV, the lowest energy that is looked at, so no onset is given. A clear window, in which it stays under 1 just above the plasmon, is looked for only where the plasmon lies under 5 eV.", "At 633 nm, depending on the polarisation, it reflects 44% across c and 47% along c, a contrast of 3 points.", "The absorption of a small sphere of it in water has no strong, clear peak between 0.5 and 5 eV, but rises to 83 μm² per μm³ by 5 eV. The sphere's plasmon needs ε₁ near −3.5 and a small ε₂.", "From 6.17 eV to 7.03 eV, ε₁ is negative for one polarisation and positive for another, and that is the widest of several such stretches. But to count as hyperbolic it has to be larger in size than ε₂ in both, and no such range is 0.05 eV wide. Within that stretch it comes nearest at 6.35 eV, where ε is −0.63 + 3.8i across c and 0.55 + 3.3i along c.", "The remaining notes are on the crystal's structure and ground state.", "The crystal lies 12 meV per atom above another structure of this formula, one from the Materials Project in space group Pnma."]}, "run_times": {"this_property": ["r²SCAN single point with independent-particle optics (12 atoms, 384 k-points, 198 bands, k·p interpolation between the k-points): 1.9 min on 4 vCPUs (AMD EPYC)."]}}